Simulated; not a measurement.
{"formula": "LaNb6Sn5", "space_group": "R-3m", "property": "relaxed structure and formation energy", "method": {"name": "r²SCAN", "program": "dft", "known_error": "On alloys and other crystals with few anions or none in our tests, it missed measured formation enthalpies by 0.05 eV per atom and volumes by 1.5% on average. Its competing phases and elements may have used any of our builds. Put on one zero, their energies agreed within 0.13 meV per atom in nine of ten, but about one magnetic run in fifty ended in another state."}, "notes": ["A learned potential took the relaxation's first steps, and DFT finished it. No distortion of lower symmetry was looked for, except any that an order of spins or orbitals brings, so the crystal may be unstable against one.", "The values with spin–orbit coupling rest on a further run, with no atom moved. All the others leave it out.", "The hull is built from a list of measured and predicted phases of these elements, in the same method. Most of those were relaxed by a learned potential and then loosely by DFT, which in a few left the potential's cell as it was.", "In our tests the cohesive energies of 22 transition metals missed by 0.4 eV per atom on average, and a compound carries its elements' errors in proportion.", "The states at the Fermi level are averaged over about 0.1 eV.", "A label such as Nb1 counts that element's sites, in the structure's order.", "Our list of phases has no other structure of this formula, so none was compared.", "r²SCAN puts grey tin, the reference for Sn, about 0.1 eV per atom too far below white tin, the metal (against the real difference in Mehl et al., arXiv:2010.07168). So a metal's formation energy can be about 0.1 eV too high for each Sn atom, as our fit to measured intermetallics also finds, with a wide scatter. That changes its energy above the hull only where elemental Sn is a competing phase."], "structure": {"cell": {"a": 5.846, "c": 52.092}, "sites": [["La", "6c", 0, 0, 0.0902], ["Nb", "18h", 0.16, 0.84, 0.4733], ["Nb", "18h", 0.1665, 0.8335, 0.2871], ["Sn", "6c", 0, 0, 0.029], ["Sn", "6c", 0, 0, 0.1492], ["Sn", "6c", 0, 0, 0.2404], ["Sn", "6c", 0, 0, 0.3333], ["Sn", "6c", 0, 0, 0.4256]], "relaxed_in": "r²SCAN", "before_relaxation": {"source": "a guess, made by putting other elements into another crystal's structure, and relaxing or resizing it with learned potentials", "space_group": "R-3m", "cell": {"a": 5.839, "c": 52.104}, "sites": [["La", "6c", 0, 0, 0.0901], ["Nb", "18h", 0.1598, 0.8402, 0.4732], ["Nb", "18h", 0.1663, 0.8337, 0.2871], ["Sn", "6c", 0, 0, 0.0295], ["Sn", "6c", 0, 0, 0.1488], ["Sn", "6c", 0, 0, 0.2403], ["Sn", "6c", 0, 0, 0.3334], ["Sn", "6c", 0, 0, 0.4256]]}}, "values": {"formation_energy_eV_per_atom": -0.362, "energy_above_hull_meV_per_atom": 0, "cohesive_energy_eV_per_atom": 5.26, "band_gap_eV": 0.0, "states_at_fermi_level_per_eV_per_atom": 0.44, "unenhanced_sommerfeld_coefficient_mJ_per_K2_per_mol_of_atoms": 1.03, "density_g_per_cm3": 8.33, "volume_Å3_per_atom": 21.42, "magnetic_order": "none", "formation_energy_with_spin_orbit_eV_per_atom": -0.364, "band_gap_with_spin_orbit_eV": 0.0, "states_at_fermi_level_with_spin_orbit_per_eV_per_atom": 0.43, "dimensions_of_bonding": 3, "is_polar": false, "nearest_neighbours_Å": {"Nb–Nb": 2.81, "Nb–Sn": 2.9, "Sn–Sn": 3.02, "La–Sn": 3.07}, "neighbours": {"La": "8 Sn (1 at 3.07, 1 at 3.19 and 6 at 3.38 Å) and 6 Nb at 3.72 Å", "Nb1": "6 Nb (2 at 2.81, 2 at 3.04 and 2 at 3.22 Å) and 5 Sn (1 at 2.90, 3 at 2.96 and 1 at 3.01 Å)", "Nb2": "4 Nb (2 at 2.92 and 2 at 2.93 Å), 6 Sn (3 at 2.94, 1 at 2.96 and 2 at 3.06 Å) and 2 La at 3.72 Å [distorted icosahedron]", "Sn1": "1 Sn at 3.02 Å, 6 Nb at 3.06 Å and 1 La at 3.19 Å", "Sn2": "9 Nb (3 at 2.90 and 6 at 2.96 Å) and 1 La at 3.07 Å", "Sn3": "6 Nb (3 at 2.96 and 3 at 3.01 Å), 3 Sn at 3.38 Å and 3 La at 3.38 Å", "Sn4": "6 Nb at 2.94 Å and 3 Sn at 3.38 Å", "Sn5": "6 Nb (3 at 2.94 and 3 at 2.96 Å), 3 Sn at 3.38 Å and 3 La at 3.38 Å"}, "lowest_mixture_of_other_formulas": [{"formula": "LaNb6Sn6", "space_group": "P6/mmm", "share_of_atoms": 0.65, "formation_energy_eV_per_atom": -0.357, "structure_is_by_analogy": true}, {"formula": "Nb3Sn", "space_group": "Pm-3n", "share_of_atoms": 0.267, "formation_energy_eV_per_atom": -0.226, "structure_is_from": "the Materials Project"}, {"formula": "La2Sn3", "space_group": "P-1", "share_of_atoms": 0.083, "formation_energy_eV_per_atom": -0.837, "structure_is_from": "the Materials Project"}], "energy_above_that_mixture_meV_per_atom": 0}, "notes_on_the_results": {"notes": ["The formation energy is relative to double hcp La, bcc Nb and grey Sn.", "The relaxed crystal is itself among the listed phases, one built by analogy with a form of ErNb₆Sn₅.", "No lower state came from starting with parallel spins."]}, "run_times": {"relaxation_and_ground_state": ["The learned potential PET-MAD, first guess at the structure, which DFT may not use (24 atoms): 12 s on 4 vCPUs (AMD EPYC).", "r²SCAN single point (24 atoms, 16 k-points, spin-polarised): 33 s on 4 vCPUs (Intel Xeon).", "r²SCAN single point, 4 runs (24 atoms): from 5 s (100 k-points, light settings) to 26 s (100 k-points, spin-polarised, light settings) on 16 vCPUs, summing to 67 s.", "r²SCAN relaxation (24 atoms, 100 k-points, 4 steps): 41 s on 16 vCPUs (Intel Xeon).", "r²SCAN single point with band energies (24 atoms, 98 k-points, bands at 59 k-points): 40 s on 16 vCPUs (Intel Xeon).", "r²SCAN single point with density of states (24 atoms, 49 k-points, 392-point k-mesh for the density of states): 27 s on 16 vCPUs (Intel Xeon).", "r²SCAN+SOC single point with density of states (24 atoms, 49 k-points, 392-point k-mesh for the density of states): 72 s on 16 vCPUs (Intel Xeon).", "Together these used 69 vCPU-minutes."]}}